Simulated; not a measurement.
{"formula": "Y8Al", "space_group": "I4/mmm", "property": "orbital make-up of the electronic states", "method": {"name": "r²SCAN, with Löwdin's projections of the states", "program": "our DFT code", "known_error": "In our tests on 61 crystals, our DFT code and VASP agreed within 0.05 eV on a centre and 1 point on a share nine times in ten, but another choice of orbitals often changes a share by 10 to 60% of itself, and typically moves a centre by 0.1 eV, or by 0.3 for an early metal's d and 0.7 for a metal's p."}, "notes": ["Our DFT code projects the states on free atoms' orbitals, made orthogonal by Löwdin's method, and our own script averages over energy, so counts and shares are approximate.", "A shell's centre is the mean energy of the middle 80% of its filled states, over all its element's atoms, and its marks are the means around their 10% and 90% points. Its count includes its share of the bonds, so a formally empty shell has one too.", "Energies are from the Fermi level, and states are counted down to −17 eV. A shell may have gaps between its marks, so its centre is a mean and needn't be a level. Weight in a distant band can pull a mark far out, and the centre too.", "Densities of states are of both spins, and are converged to about 5%, except beside narrow peaks and in dips. Those at the Fermi level are averaged over about 0.1 eV, so beside a steep edge they take in its tail.", "The rest of the states lies in shells that aren't named, such as most elements' outer s, or in no orbital, as between the atoms. Most metals' empty p shells aren't projected on, so their neighbours' counts and shares take in part of that weight.", "The d shell of Y is wide enough to take in part of the neighbours' states, so its weight in the filled states and at the Fermi level can be too high."], "caution": "The crystal's structure or ground state is in some doubt; see the notes after the results.", "values": {"filled_shells": {"Y 4d": {"electrons_per_atom": 2.0, "centre_eV": -0.98, "lower_mark_eV": -2.3, "upper_mark_eV": -0.2}, "Al 3p": {"electrons_per_atom": 2.5, "centre_eV": -1.51, "lower_mark_eV": -3.0, "upper_mark_eV": -0.4}}, "states_at_the_fermi_level_per_eV_per_atom": 1.06, "mean_states_per_eV_per_atom_in_ranges_from_the_fermi_level": {"−1.5 to 0 eV": 1.16, "−0.3 to 0 eV": 1.25, "0 to 0.3 eV": 1.16, "0 to 1.5 eV": 1.31}, "shares_at_the_fermi_level_percent": {"Y 4d": 85, "Al 3p": 4, "the rest": 11}, "states_at_the_fermi_level_per_eV_per_atom_of_its_element": {"Y 4d": 1.01, "Al 3p": 0.43}}, "structure": {"cell": {"a": 10.766, "c": 4.832}, "sites": [["Y", "8h", 0.3414, 0.3414, 0], ["Y", "8i", 0.3307, 0, 0], ["Al", "2a", 0, 0, 0]], "relaxed_in": "r²SCAN", "starting_structure": "a calculated one from the Alexandria database"}, "ground_state": {"method": "r²SCAN", "program": "our DFT code", "energy_above_hull_meV_per_atom": 108, "magnetic_order": "antiferromagnetic", "kind_of_order_is_decided_in_this_method": false}, "notes_on_the_results": {"notes": ["Within 1.5 eV of the Fermi level the density of states, per eV and atom and averaged over about 0.1 eV, is highest (1.51) at +1.20 eV. Within 1.5 eV of the Fermi level it is lowest (0.97) at the lower end of that range.", "The remaining notes are on the crystal's structure and ground state.", "The magnetic order is undecided, since the lowest states are too close to rank with confidence. DFT often gives a metal weak moments that the real one lacks, so this one's may not be real.", "In its magnetic order, a distortion strains the crystal by up to 0.2% and shifts atoms by up to 0.01 Å, which is averaged out in the structure that is given."]}, "run_times": {"this_property": ["Our DFT code, r²SCAN single point with density of states (18 atoms, 100 k-points, 648-point k-mesh for the density of states, spin-polarised): 9.2 min on 16 vCPUs (AMD EPYC)."]}}